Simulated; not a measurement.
{"formula": "C13H19BO3", "space_group": "P-1", "property": "Bader charges", "method": {"name": "r²SCAN+rVV10, with Bader's analysis of the density", "program": "our DFT code", "known_error": "In our tests on over 100 crystals, our DFT code's and VASP's mean charges of an element differed by 0.01 e in the median, and by about 0.3 e at most, in perchlorates, where our DFT code's match a calculation with all the electrons."}, "notes": ["Sites are numbered by element in the order of the structure's list, and are given only where an element's atoms differ by 0.05 e or more.", "A Bader charge is not an oxidation state: in a salt it's usually smaller, and in an alloy it also counts how the atoms share the space.", "Our own script averages the atoms' charges, and gives any maximum of the density on a bond between two like atoms of a non-metal or metalloid to those atoms.", "The remaining notes are on the crystal's structure and ground state.", "In a crystal of molecules, the gap in r²SCAN+rVV10 was typically 35 to 45% narrower than by G₀W₀ in our tests."], "structure": {"cell": {"a": 5.143, "b": 10.024, "c": 11.97, "alpha": 99.18, "beta": 95.3, "gamma": 96.73}, "sites": [["C", "2i", 0.0197, 0.2674, 0.0952], ["C", "2i", 0.0468, 0.4016, 0.1538], ["C", "2i", 0.075, 0.6315, 0.3754], ["C", "2i", 0.0822, 0.1801, 0.4899], ["C", "2i", 0.1404, 0.7755, 0.4436], ["C", "2i", 0.1857, 0.1752, 0.1235], ["C", "2i", 0.206, 0.7584, 0.9973], ["C", "2i", 0.251, 0.4473, 0.2426], ["C", "2i", 0.2949, 0.5922, 0.3041], ["C", "2i", 0.2691, 0.0809, 0.8011], ["C", "2i", 0.3847, 0.2194, 0.2134], ["C", "2i", 0.4166, 0.3544, 0.2708], ["C", "2i", 0.4352, 0.8758, 0.7481], ["H", "2i", 0.0243, 0.0811, 0.4349], ["H", "2i", 0.1426, 0.2539, 0.4359], ["H", "2i", 0.1886, 0.8471, 0.3856], ["H", "2i", 0.1081, 0.377, 0.6808], ["H", "2i", 0.0423, 0.5592, 0.4341], ["H", "2i", 0.0667, 0.0329, 0.7701], ["H", "2i", 0.1431, 0.7837, 0.0821], ["H", "2i", 0.1653, 0.0716, 0.0773], ["H", "2i", 0.3146, 0.6605, 0.2415], ["H", "2i", 0.255, 0.1718, 0.5474], ["H", "2i", 0.3195, 0.7807, 0.5022], ["H", "2i", 0.2367, 0.8203, 0.7196], ["H", "2i", 0.2653, 0.16, 0.8743], ["H", "2i", 0.3574, 0.8394, 0.9857], ["H", "2i", 0.3527, 0.1278, 0.7331], ["H", "2i", 0.3993, 0.3918, 0.929], ["H", "2i", 0.4819, 0.6097, 0.3592], ["H", "2i", 0.4216, 0.6121, 0.6615], ["H", "2i", 0.4929, 0.0841, 0.3259], ["B", "2i", 0.1778, 0.5336, 0.9038], ["O", "2i", 0.2424, 0.4064, 0.8814], ["O", "2i", 0.3167, 0.6322, 0.9911], ["O", "2i", 0.4253, 0.9854, 0.8369]], "relaxed_in": "r²SCAN+rVV10", "starting_structure": "a measured one from the Crystallography Open Database"}, "values": {"mean_charges_e": {"C": 0.05, "H": 0.05, "B": 2.29, "O": -1.32}, "charges_of_unlike_sites_e": {"C1": -0.06, "C2": -0.68, "C3": 0.03, "C4": -0.02, "C5": 0.04, "C6": -0.03, "C7": 0.45, "C8": -0.01, "C9": 0.03, "C10": 0.49, "C11": -0.03, "C12": -0.06, "C13": 0.52, "H1": 0.0, "H2": 0.01, "H3": -0.02, "H4": 0.03, "H5": -0.02, "H6": 0.01, "H7": 0.06, "H8": 0.06, "H9": 0.02, "H10": -0.01, "H11": -0.01, "H12": 0.03, "H13": 0.05, "H14": 0.09, "H15": 0.01, "H16": 0.64, "H17": 0.0, "H18": 0.03, "H19": 0.01, "O1": -1.46, "O2": -1.36, "O3": -1.13}, "mean_basin_volumes_Å3": {"C": 9.3, "H": 6.6, "B": 2.0, "O": 15.1}}, "ground_state": {"method": "r²SCAN+rVV10", "program": "our DFT code", "energy_above_hull_meV_per_atom": 148, "magnetic_order": "none"}, "notes_on_the_results": {"notes": ["The remaining notes are on the crystal's structure and ground state.", "Its volume ends 7% smaller than in the measured structure from which it began. The calculation leaves out thermal and zero-point expansion."]}, "run_times": {"this_property": ["Our DFT code, r²SCAN+rVV10 single point with Bader charges (72 atoms, 84 k-points): 40 s on 16 vCPUs (AMD EPYC)."]}}